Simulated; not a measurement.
{"formula": "YBO2Te", "space_group": "Cmc2_1", "property": "spin–orbit splittings at the band edges", "method": {"name": "r²SCAN with spin–orbit coupling", "program": "dft", "known_error": "In our tests on 11 semiconductors with no atom heavier than tellurium, r²SCAN's split-off energies were typically 5% under the measured ones (in Carrier and Wei, arXiv:cond-mat/0403409), while its gaps are usually too narrow, and its spin splittings have had only one test against measurement (Sakano et al., arXiv:1205.3005)."}, "notes": ["The bands, and so the gap, were made self-consistent with spin–orbit coupling, with no atom moved.", "Coordinates of k are in the reciprocal axes of the conventional cell.", "The remaining notes are on the crystal's structure and ground state.", "The gap in r²SCAN is typically 20 to 30% too narrow, by our tests."], "values": {"r²SCAN_gap_without_the_coupling_eV": 1.66, "r²SCAN_gap_with_the_coupling_eV": 1.58, "valence_top_at": "Γ", "conduction_bottom_at": "near k = (0, 0, 0.46)", "valence_spin_splitting_meV": 0, "valence_spin_splitting_coefficient_α_eV_Å": 0.09, "conduction_spin_splitting_meV": 0}, "structure": {"cell": {"a": 6.101, "b": 16.483, "c": 4.229}, "sites": [["Y", "4a", 0, 0.1783, 0], ["B", "4a", 0, 0.0403, 0.4151], ["O", "4a", 0, 0.0308, 0.0871], ["O", "4a", 0, 0.1164, 0.5153], ["Te", "4a", 0, 0.3227, 0.5057]], "relaxed_in": "r²SCAN", "starting_structure": "a guess, made by putting other elements into another crystal's structure, and relaxing or resizing it with learned potentials"}, "ground_state": {"method": "r²SCAN", "program": "dft", "energy_above_hull_meV_per_atom": 0, "magnetic_order": "none"}, "notes_on_the_results": {"notes": ["Without the coupling, neither edge is a threefold level that lies clear of the other bands, so no split-off energy is given.", "Spins at the valence edge: the band's two branches lie within 1 meV of each other. Near Γ they part by 2αk, with a linear coefficient α of 0.09 eV Å along [1 0 0], under 0.05 along [0 1 0], and next to nothing at right angles to both. The spins mix Rashba's pattern with Dresselhaus's. Their component along any one axis makes up at most 88% of their squared length, with each direction of k weighted by its splitting squared. Rashba's pattern makes up 18% of the spins' squared length, with the same weights.", "Spins at the conduction edge: the band's two branches lie within 1 meV of each other. The edge lies 0.062 Å⁻¹ from the zone-boundary point k = (0, 0, 0.5), where time reversal makes them meet, and 10 meV lower than the band there. That is more than the splitting, so the edge has been moved by something else, and no linear coefficient describes it."]}, "run_times": {"this_property": ["r²SCAN+SOC single point with band energies (10 atoms, 48 k-points, with a search for the band edges over many further k-points): 26 s on 16 vCPUs (AMD EPYC)."]}}